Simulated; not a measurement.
{"formula": "CsGaSbH", "space_group": "P3m1", "property": "spin–orbit splittings at the band edges", "method": {"name": "r²SCAN with spin–orbit coupling", "program": "dft", "known_error": "In our tests on 11 semiconductors with no atom heavier than tellurium, r²SCAN's split-off energies were typically 5% under the measured ones (in Carrier and Wei, arXiv:cond-mat/0403409), while its gaps are usually too narrow, and its spin splittings have had only one test against measurement (Sakano et al., arXiv:1205.3005)."}, "notes": ["The bands, and so the gap, were made self-consistent with spin–orbit coupling, with no atom moved.", "The remaining notes are on the crystal's structure and ground state.", "Without spin–orbit coupling, a narrow gap in r²SCAN+rVV10 of a compound of Sb, Te, Hg or Tl can be too wide as well as too narrow.", "With spin–orbit coupling a gap in r²SCAN+rVV10 is usually too narrow, so it needn't be nearer the real one than the gap without."], "caution": "Some of these results are doubtful; see the notes after them.", "values": {"r²SCAN_gap_without_the_coupling_eV": 1.03, "r²SCAN_gap_with_the_coupling_eV": 0.84, "valence_top_at": "A", "conduction_bottom_at": "A", "valence_spin_splitting_meV": 0, "valence_spin_splitting_coefficient_α_eV_Å": "under 0.05", "conduction_spin_splitting_meV": 6, "conduction_spin_splitting_coefficient_α_eV_Å": 0.64}, "structure": {"cell": {"a": 4.417, "c": 6.57}, "sites": [["Cs", "1a", 0, 0, 0], ["Ga", "1b", "1/3", "2/3", 0.4222], ["Sb", "1c", "2/3", "1/3", 0.5531], ["H", "1b", "1/3", "2/3", 0.1759]], "relaxed_in": "r²SCAN+rVV10", "starting_structure": "a calculated one from the Alexandria database"}, "ground_state": {"method": "r²SCAN+rVV10", "program": "dft", "energy_above_hull_meV_per_atom": 0, "magnetic_order": "none"}, "notes_on_the_results": {"notes": ["Without the coupling, the valence edge at A has three levels within 384 meV. With it, the second pair of levels there lies 261 meV lower than the first, and the third 730 meV lower. The closest fit to one threefold level has a split-off energy of 500 meV. That doesn't count as a value, since levels so far apart may be unrelated, and fit by chance.", "Without the coupling, the conduction edge isn't a threefold level that lies clear of the other bands, so it gets no split-off energy.", "Spins at the valence edge: the band's two branches lie within 1 meV of each other. Near A they have no splitting that is linear in k, or one with a coefficient under 0.05 eV Å.", "Spins at the conduction edge: the band's two branches lie 5.5 meV apart. The edge lies 0.004 Å⁻¹ from A, where time reversal makes them meet, and 1.4 meV lower than the band there. Near A they part by 2αk, with a linear coefficient α of 0.64 eV Å across [0 0 1] and next to nothing along it. The spins circle round the point at right angles to k, in Rashba's pattern. Their component along any one axis makes up at most 50% of their squared length, with each direction of k weighted by its splitting squared. Rashba's pattern makes up 100% of the spins' squared length, with the same weights."]}, "run_times": {"this_property": ["r²SCAN single point, 2 runs (4 atoms): 5 s (100 k-points) and 13 s (450 k-points) on 4 vCPUs (Intel Xeon).", "r²SCAN single point with band energies, 2 runs (4 atoms, 100 k-points): 8 s (bands at 3 k-points) and 12 s (bands at 69 k-points) on 4 vCPUs (Intel Xeon).", "r²SCAN+SOC single point with band energies (4 atoms, 100 k-points, with a search for the band edges over many further k-points): 5 s on 16 vCPUs (AMD EPYC).", "Together these used 3.9 vCPU-minutes."]}}